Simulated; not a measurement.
{"formula": "PbAlO(BO3)", "space_group": "Pnma", "property": "a first look at the mean thermal expansion and, from orthorhombic up, each axis's", "method": {"name": "quasi-harmonic phonons in a learned potential, starting from the crystal as relaxed in r²SCAN", "program": "the learned potential PET-MAD", "settings": {"potential": "PET-MAD"}, "in_general": "The potential, not DFT, relaxes the crystal, whose phonons are calculated with it pulled and pushed. Grüneisen's relation gives the expansion, at the volume of 0 K. A potential's phonons can change erratically with strain. Which axis expands most is often wrong. The potential gives the forces and stresses. Our own scripts relax the crystal and take its compliance and force constants by finite differences, phonopy interpolates those, and the scripts sum over the modes."}, "caution": "Some of these results are doubtful; see the notes after them.", "values": {"mean_linear_thermal_expansion_at_300_K_by_a_learned_potential_in_10⁻⁶/K": null, "mean_linear_thermal_expansion_from_300_to_1000_K_by_a_learned_potential_in_10⁻⁶/K": null, "mean_Grüneisen_parameter_at_300_K_by_a_learned_potential": null, "thermal_pressure_coefficient_at_300_K_by_a_learned_potential_in_MPa/K": null, "Reuss_bulk_modulus_at_300_K_by_a_learned_potential_in_GPa": null, "heat_capacity_at_constant_pressure_at_300_K_by_a_learned_potential_in_J/(K·mol_of_atoms)": null, "thermal_expansion_along_a_at_300_K_by_a_learned_potential_in_10⁻⁶/K": null, "thermal_expansion_along_b_at_300_K_by_a_learned_potential_in_10⁻⁶/K": null, "thermal_expansion_along_c_at_300_K_by_a_learned_potential_in_10⁻⁶/K": null}, "structure": {"cell": {"a": 7.026, "b": 5.747, "c": 8.044}, "sites": [["Pb", "4c", 0.0688, 0.25, 0.362], ["Al", "4a", 0, 0, 0], ["B", "4c", 0.271, 0.25, 0.7571], ["O", "4c", 0.1642, 0.25, 0.9005], ["O", "4c", 0.4022, 0.25, 0.3888], ["O", "8d", 0.1729, 0.5437, 0.1842]], "relaxed_in": "r²SCAN", "starting_structure": "a measured one from the Crystallography Open Database"}, "notes_on_the_results": {"notes": ["Thermal expansion, quasi-harmonic to first order, in the learned potential PET-MAD, which learned r²SCAN: not settled, since on a structure that the potential relaxed and DFT didn't, the crystal's phonons, averaged over its pulls and pushes, have an imaginary mode of 47i cm⁻¹ at q = (0.25, 0.05, 0.06), which has 71% of its kinetic energy on Pb. It may be unstable, or turn so under a slight strain, but a potential can also invent such a mode. Here q is in the reciprocal axes of the conventional cell."]}, "run_times": {"this_calculation": ["The learned potential PET-MAD, relaxation (28 atoms): 14 s on 4 vCPUs (Intel Xeon).", "The learned potential PET-MAD, relaxation, and quasi-harmonic phonons in supercells (28-atom unit cell): 12 min on 4 vCPUs (AMD EPYC).", "Together these used 50 vCPU-minutes."]}}